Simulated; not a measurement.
{"formula": "Ge2As2O7", "space_group": "P-1", "property": "Bader charges", "method": {"name": "r²SCAN, with Bader's analysis of the density", "program": "our DFT code", "known_error": "In our tests on over 100 crystals, our DFT code's and VASP's mean charges of an element differed by 0.01 e in the median, and by about 0.3 e at most, in perchlorates, where our DFT code's match a calculation with all the electrons."}, "notes": ["Sites are numbered by element in the order of the structure's list, and are given only where an element's atoms differ by 0.05 e or more.", "A Bader charge is not an oxidation state: in a salt it's usually smaller, and in an alloy it also counts how the atoms share the space.", "Our own script averages the atoms' charges, and gives any maximum of the density on a bond between two like atoms of a non-metal or metalloid to those atoms.", "The remaining notes are on the crystal's structure and ground state.", "The gap in r²SCAN is typically 20 to 30% too narrow, by our tests."], "caution": "The crystal's structure or ground state is in some doubt; see the notes after the results.", "structure": {"cell": {"a": 7.175, "b": 7.501, "c": 13.35, "alpha": 86.63, "beta": 99.2, "gamma": 98.73}, "sites": [["Ge", "2i", 0.0636, 0.0445, 0.3675], ["Ge", "2i", 0.2546, 0.6847, 0.901], ["Ge", "2i", 0.3032, 0.5272, 0.7064], ["Ge", "2i", 0.3305, 0.8867, 0.1051], ["As", "2i", 0.0798, 0.2866, 0.8554], ["As", "2i", 0.0989, 0.6983, 0.5029], ["As", "2i", 0.1827, 0.2366, 0.1662], ["As", "2i", 0.4071, 0.1257, 0.6771], ["O", "2i", 0.0588, 0.2568, 0.4138], ["O", "2i", 0.0728, 0.812, 0.8518], ["O", "2i", 0.0814, 0.4317, 0.7408], ["O", "2i", 0.1527, 0.0924, 0.6727], ["O", "2i", 0.168, 0.4654, 0.9429], ["O", "2i", 0.1685, 0.7082, 0.1473], ["O", "2i", 0.2084, 0.0751, 0.2726], ["O", "2i", 0.1867, 0.9253, 0.4689], ["O", "2i", 0.2196, 0.0809, 0.0773], ["O", "2i", 0.2956, 0.6749, 0.5994], ["O", "2i", 0.4, 0.8088, -0.0026], ["O", "2i", 0.4041, 0.6647, 0.81], ["O", "2i", 0.4418, 0.3669, 0.6827], ["O", "2i", 0.4549, 0.0792, 0.8107]], "relaxed_in": "r²SCAN", "starting_structure": "a calculated one from the Materials Project"}, "values": {"mean_charges_e": {"Ge": 2.51, "As": 1.87, "O": -1.25}, "charges_of_unlike_sites_e": {"As1": 1.85, "As2": 1.84, "As3": 1.89, "As4": 1.9}, "mean_basin_volumes_Å3": {"Ge": 7.8, "As": 17.7, "O": 16.4}}, "ground_state": {"method": "r²SCAN", "program": "our DFT code", "energy_above_hull_meV_per_atom": 76, "magnetic_order": "none"}, "notes_on_the_results": {"notes": ["The basins leave out 5% of the cell, where the density is under 0.001 electrons per bohr³.", "The remaining notes are on the crystal's structure and ground state.", "The crystal's relaxation moved far from the starting structure."]}, "run_times": {"this_property": ["Our DFT code, r²SCAN single point with Bader charges (44 atoms, 72 k-points): 63 s on 16 vCPUs (Intel Xeon)."]}}